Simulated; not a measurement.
{"formula": "Hf2Co12Si7", "space_group": "P-6", "property": "magnetic ground state among collinear orders", "method": {"name": "r²SCAN", "program": "dft", "known_error": "On metals of V to Ni other than oxides and halides in our tests, it told rightly whether a magnet has a net moment or is an antiferromagnet in 82 of 96, made strong magnets' net moments 14% too large on average, and gave moments to 13 of 22 that have no magnetic order. Its competing phases and elements may have used any of our builds. Put on one zero, their energies agreed within 0.13 meV per atom in nine of ten, but about one magnetic run in fifty ended in another state."}, "notes": ["The moments are spins alone, and a site's is that within a sphere whose radius is about 0.4 of its atom's shortest bond.", "A label such as Hf1 counts that element's sites, in the structure's order.", "The values with spin–orbit coupling rest on a further run, with no atom moved and the spins started along c. All the others leave it out.", "The polarisation is averaged over about 0.1 eV.", "Moments that are too large can reverse the polarisation's sign, as they do in iron.", "r²SCAN puts the magnetic metals Cr, Fe and Co too low in energy beside many of their compounds, so one that has been made can seem unstable, most of all where that element is among its competing phases.", "In our tests r²SCAN made most magnetic metals' net moments too large, a few by over half. A weak moment can be several times too large, and even a large one may not be real."], "caution": "Some of these results are doubtful; see the notes after them.", "values": {"magnetic_order": "ferromagnetic", "kind_of_order_is_decided_in_this_method": true, "net_moment_μB_per_formula_unit": 5.33, "magnetisation_T": 0.25, "site_moments_μB": {"Hf1": -0.07, "Hf2": -0.05, "Co1": 0.47, "Co2": 0.51, "Co4": 1.24, "Si1": -0.05}, "spin_polarisation_at_fermi_level_percent": 40, "with_spin_orbit": {"sizes_of_spin_moments_μB": {"Co": {"from": 0.0, "to": 1.24}}, "net_spin_moment_μB_per_formula_unit": 5.37}, "without_it_on_the_same_k_points": {"sizes_of_spin_moments_μB": {"Co": {"from": 0.01, "to": 1.24}}, "net_spin_moment_μB_per_formula_unit": 5.37}, "list_of_orders": [{"order": "parallel spins", "energy_meV_per_magnetic_atom": 0}, {"order": "spins opposed in all of the Co4–Co4 pairs at 3.59 Å (1.3 μB on only 1/3 of the Co)", "energy_meV_per_magnetic_atom": 25}, {"order": "no moments", "energy_meV_per_magnetic_atom": 86}]}, "structure": {"cell": {"a": 8.932, "c": 3.586}, "sites": [["Hf", "1a", 0, 0, 0], ["Hf", "1d", "1/3", "2/3", 0.5], ["Co", "3j", 0.1024, 0.3905, 0], ["Co", "3j", 0.3857, 0.2069, 0], ["Co", "3k", 0.0486, 0.7668, 0.5], ["Co", "3k", 0.5508, 0.119, 0.5], ["Si", "1e", "2/3", "1/3", 0], ["Si", "3j", 0.0724, 0.6218, 0], ["Si", "3k", 0.2607, 0.0409, 0.5]], "relaxed_in": "r²SCAN", "starting_structure": "a calculated one from the Alexandria database"}, "ground_state": {"method": "r²SCAN", "program": "dft", "energy_above_hull_meV_per_atom": 18}, "notes_on_the_results": {"notes": ["By their coarse meshes of k-points, the list's energies can be several meV off.", "This is the lowest state found from 11 collinear starts. The list's distances and energies, per magnetic atom, are from rougher runs with fewer k-points, on the structure relaxed from parallel spins. With the two compared states relaxed and with the full k-points, the best other state lies 21 meV per magnetic atom higher. The atoms that count as magnetic here are half of the Co."]}}